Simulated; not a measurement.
{"formula": "ZnV3O8", "space_group": "P2_1/m", "property": "refractive index and optical absorption", "method": {"name": "r²SCAN+U by independent particles, moved to HSE06's gap, without excitons, local fields, phonons or spin–orbit coupling", "program": "dft", "known_error": "We have no test on magnets, and in our tests on 54 other crystals with direct gaps over 1.2 eV, it missed the refractive index measured below the gap by 3% on average."}, "notes": ["HSE06 can hold up moments and open a false gap in a compound that is really a metal, as many with one d electron or a mixed valence are.", "The onsets share the error of HSE06's gap. In our tests on seven magnetic oxides of Ti or V, HSE06's gap was 0.9 to 2.2 eV wider than the measured one.", "Coordinates of k are in the reciprocal axes of the conventional cell.", "The remaining notes are on the crystal's structure and ground state.", "r²SCAN+U can choose the wrong magnetic order, or give one to a crystal that really has none.", "A U can give moments to a compound with one d electron that really has none, as it does the metal SrVO₃, and VO₂, whose ions really pair."], "caution": "Some of these results are doubtful; see the notes after them.", "structure": {"cell": {"a": 6.875, "b": 3.551, "c": 12.477, "beta": 94.11}, "sites": [["Zn", "2e", 0.0346, -0.25, 0.3085], ["V", "2e", 0.3117, 0.25, 0.5059], ["V", "2e", 0.6168, 0.25, 0.8746], ["V", "2e", 0.7444, 0.25, 0.1204], ["O", "2e", 0.1393, 0.25, 0.405], ["O", "2e", 0.2072, 0.25, 0.6204], ["O", "2e", 0.3307, 0.25, 0.8511], ["O", "2e", 0.4585, 0.25, 0.0939], ["O", "2e", 0.6061, 0.25, 0.5047], ["O", "2e", 0.7228, 0.25, 0.7616], ["O", "2e", 0.8114, 0.25, 0.9935], ["O", "2e", 0.9381, 0.25, 0.2096]], "relaxed_in": "r²SCAN+U (U = 1 eV on V)", "starting_structure": "a calculated one from the Open Quantum Materials Database"}, "values": {"refractive_index_at_long_wavelengths": 2.19, "electronic_permittivity": 4.78, "refractive_index_at_589_nm": 2.48, "refractive_index_at_589_nm_by_polarisation": {"at 15° from a": 2.23, "along b": 2.29, "at 19° from c": 2.86}, "birefringence_at_long_wavelengths": 0.236, "birefringence_at_589_nm": 0.631, "abbe_number": null, "onset_of_direct_absorption_at_1_per_μm_eV": 2.11, "onset_above_band_gap_eV": 0.01, "onset_of_direct_absorption_at_10_per_μm_eV": 2.86, "direct_absorption_at_589_nm_per_μm": 0, "efficiency_of_an_ideal_solar_cell_0.5_μm_thick_by_direct_absorption_percent": 19.5}, "ground_state": {"method": "r²SCAN+U", "program": "dft", "energy_above_hull_meV_per_atom": 37, "magnetic_order": "ferromagnetic", "kind_of_order_is_decided_in_this_method": false}, "notes_on_the_results": {"notes": ["Every transition is moved up by 1.26 eV, which makes the least direct gap 2.11 eV, as in HSE06. That is also its band gap.", "The transition across r²SCAN+U's least direct gap, at a point near k = (0, 0.45, 0.44), is forbidden or nearly so: its Kane energy 2|p|²/m is under 0.01 eV. No transition at that point up to 3.0 eV higher has a mean Kane energy of 1 eV.", "Some polarisation reaches 1 per μm at 2.11 eV, and at 2.77 eV all of them do, a spread of 0.66 eV. The first polarisation lies at 20° from c and the last nearly perpendicular to the bc plane, 66° apart.", "Up to 9 eV, the mean ε₂, smoothed, has peaks of 0.93 at 2.3 eV, 1.2 at 2.9 eV, 6.0 at 5.8 eV and 6.2 at 7.0 eV.", "The mean index doesn't rise from 656 nm to 486, where it is 2.32 and 2.29, so it has no Abbe number.", "Sunlight (AM1.5G) offers 12.4 mA/cm² above the band gap of 2.11 eV, of which a film 500 nm thick on a mirror, with no reflection at its front, absorbs 11.8. With only the radiative loss of a perfect absorber with that gap, a film's efficiency would be 19.5%. That is as uncertain as the absorption near the edge.", "The shift exceeds the gap that it corrects, so the strength of the absorption near the edge is uncertain. Where that absorption is strong, the index is uncertain too, even at long wavelengths. In a magnet one shift for all transitions is crude, and those within an ion's own shell, which colour many such crystals, are missing.", "The remaining notes are on the crystal's structure and ground state.", "The crystal's relaxation moved far from the starting structure.", "The crystal lies 37 meV per atom above another structure of this formula, a measured one (COD 1525827) in space group Iba2.", "The magnetic order is undecided, since the lowest states are too close to rank with confidence."]}, "run_times": {"this_property": ["HSE06 single point with band energies (24 atoms, 30 k-points, bands at 7 k-points, spin-polarised): 94 s on 16 vCPUs (AMD EPYC).", "r²SCAN+U single point with independent-particle optics, 2 runs (24 atoms, 144 k-points, spin-polarised): 51 s (1 k-point for the optics, 61 empty bands) and 20 min (98 empty bands) on 16 vCPUs (AMD EPYC).", "Together these used 5.9 vCPU-hours."]}}